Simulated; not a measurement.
{"property": "capture of carriers at a defect's level", "host": "monoclinic HfO₂", "formula": "HfO2", "space_group": "P2_1/c", "defect": "N on a site of O next to an interstitial Cu", "symbol": "N_O–Cu_i", "level": "(+2/+1)", "lies_on": "site 2 of O's 2 kinds (3 Hf at a mean 2.08 Å in the crystal)", "series": ["Capture at the levels of N_O–Cu_i in monoclinic HfO₂", "Capture at the (+2/+1) level of N_O in monoclinic HfO₂, alone and with a neighbouring defect", "Capture at the (+2/+1) level of Cu_i in monoclinic HfO₂, alone and with a neighbouring defect"], "method": "Every value is calculated by DFT, and not measured, in our plane-wave PAW DFT code. Each is under its method's name: the screened hybrid HSE06; DD-r²SCAN, which is r²SCAN with a share of 1/ε∞ = 0.22 of unscreened exact exchange; the middle-range hybrid HISS; or plain r²SCAN, whose gap is too narrow. The cell has 144 sites, on r²SCAN's lattice, with one mean-value k-point and smooth cutoffs centred on 510 eV (HSE06 and HISS) and 540 eV (DD-r²SCAN and r²SCAN). Each charge's start came from a search of many sites, shapes and spins in r²SCAN and HSE06, on an earlier build. HSE06 relaxed those starts. To find two states that a downhill path joins, one charge's structure is then given the other charge and relaxed. Each method relaxed both states at those spins, and followed each along the line through the minima, with closed shells kept unpolarised. Lower electronic states were searched for at both minima's structures, and not at the other points. The points take a looser SCF tolerance than the default, which moved a test's energy by under 0.2 meV. Where the carrier leaves its orbital on the defect, the difference of the two curves is extended as a straight line. Levels have Kumagai and Oba's correction (Phys. Rev. B 89, 195205), and count from that method's own band edges. The ions beyond the cell are added, as a second vibration that a point charge displaces, to the relaxation energies, Huang–Rhys factors, light, barriers and cross-sections. Cross-sections follow Alkauskas, Yan and Van de Walle (Phys. Rev. B 90, 075202), on each method's anharmonic curves. All take HSE06's electron–phonon coupling with the bands within 26 meV of the edge, uncorrected for the cell's charge, and a point charge's Sommerfeld factor at HSE06's harmonic mean mass. That analysis is by our own code. There is no spin–orbit coupling, dispersion term, vibrational entropy or narrowing of the gap by vibrations.", "lab_check": {"result": "This kind missed most of the marks that were set before it was compared with measurements. Only its levels passed. The figures are HSE06's, mostly for Si, Ge and GaN, and no gate oxide or silicon nitride was checked.", "levels": "Passed in HSE06 and DD-r²SCAN, and missed in the other two. 55 of 57 were found, and missed by 0.13 eV on average (10% of the gap), and by up to 0.67. DD-r²SCAN's missed by 0.13, HISS's by 0.18 and r²SCAN's by 0.28. Differences within a host missed by 0.14 eV, which is 90% of their mean size, though those over 0.2 eV had the right sign in 93% of pairs. The only three in oxides (Ga₂O₃ and ZnO) were all about 0.4 eV too shallow (34 to 71% of their depth). HSE06's gaps of GaN and AlN are 8% too narrow, and the other hybrids' 5 to 16% too wide. Oxides' gaps may be further off.", "relaxation_energies": "Missed. 20 were too large by 0.17 eV on average (53% of the measured mean), as an offset and not a factor, and the other hybrids' were larger still. In GaN about 0.07 eV of that comes from how the measured ones are defined. Changes within a host were good to 28%, and those over 0.1 eV had the right sign in 96% of pairs. Ten phonon energies were 37% too low, largely as they leave out the ions beyond the cell.", "light": "Missed. All 16 energies were too low, by 0.45 eV on average (17%; DD-r²SCAN's missed by 12% and HISS's by 11%) and by up to 1.3 in ZnO, though changes over 0.2 eV within a host all had the right sign. Ten widths in GaN were within 11% on average, but their order was unreliable.", "cross_sections": "Missed badly. 30 of 44 got a value. The 16 that release under three times their relaxation energy were off by a median factor of 10, and by up to 10⁵. The other 14 were off by a median factor of about 6,000, and by up to 10¹⁰ or more, nearly all too low, as were all 7 at attractive centres.", "barriers": "Missed. The cross-sections' own had a value for only 11, which missed by 0.02 eV on average, or as much as their size. Of the 16 classical barriers on the curves, 8 were under 0.1 eV, and the rest were 0.12 to 2.3 eV. So a high barrier or a small cross-section here doesn't show that the real capture is slow."}, "known_error": "A random sample, of 69 levels of 25 defects, was repeated in HSE06 in a cell about twice as large, at one k-point. In gaps over 2 eV the levels moved by 0.3% of the gap on average, the relaxation energies by 1.5% of their mean and the barriers by 5% of theirs. In narrower gaps those were 1.3%, 7% and 27%, the last mostly in a few cases. Cross-sections typically moved under twofold, but at worst by over 10⁵ (in Ge). By the later, fuller set of those repeats, about one in nine distances between the minima, and one in seven Huang–Rhys factors, moved by 10% or more. Searching 26 crossings in all coordinates changed their barriers by about 20% of their mean, and lowered 5 by over 0.1 eV. In a small cell, VASP's HSE06 repeated 172 sums of the two relaxation energies to 0.3% of their mean in the wider gaps, and to 0.5% in the narrower. In one more it ended in another electronic state, and was 55% higher. A barrier that rests on an extended curve is rough. Searching 61 defects again, with three times the random moves, found a lower state at 7 of their 183 stable charges (4%).", "definitions": "Q is the mass-weighted distance along the straight line from the higher charge's minimum (x = 0) to the lower's (x = 1). A charge's relaxation energy is its energy at the other's structure above its own minimum. Its phonon energy is from the cell's curvature along Q about that minimum, and its Huang–Rhys factor counts the phonons in its relaxation. A barrier on the curves is the least classical energy at which the two states meet, with the carrier at its band's edge. Tunnelling or a crossing off the line can make a real activation energy far lower, and a repulsive centre's field adds to it. Marcus's is (released − λ)²/4λ, for the mean relaxation energy λ, where the two are within twofold. A capture is inverted if it releases more than the final charge's relaxation energy. Light's energies are vertical ones, between the level and that band's edge. They're given where they lie in the gap and both charges keep the carrier on the defect, and don't show that it glows. A width is at half height, for a Gaussian. It takes one vibration along the line for all those in the cell, and so is narrower than they would give wherever soft and stiff ones both take part. A cross-section is for direct capture by many phonons alone, into one final structure, and is the coefficient over √(3kT/m), with the density-of-states mass. It leaves out capture through excited or hydrogen-like states, other vibrations, Auger capture and light, so a real one can be far larger. The carrier is taken to be in its band, though many oxides trap holes by themselves. A host's atom between the sites, with an empty site beside it, has sometimes just swung aside by about 1 Å, with its bonds whole. A small v is a vacancy.", "notes_with_values_in_HSE06_unless_they_name_another_method": ["In this host HSE06 traps a hole with no defect, about 0.11 eV from its band's edge. So a defect binds one only by as much as its level is deeper than that."], "band_gap_eV": {"HSE06": 5.72, "DD-r²SCAN": 6.58, "HISS": 6.58, "r²SCAN": 4.59}, "level_above_valence_band_eV": {"HSE06": 1.6, "DD-r²SCAN": 1.94, "HISS": 1.98, "r²SCAN": 1.18}, "distance_between_the_minima_u½Å": {"HSE06": 2.0, "DD-r²SCAN": 2.01, "HISS": 2.04, "r²SCAN": 1.92}, "longest_move_of_an_atom_Å": {"HSE06": 0.11, "DD-r²SCAN": 0.11, "HISS": 0.12, "r²SCAN": 0.11}, "part_of_each_relaxation_energy_from_ions_beyond_the_cell_eV": 0.28, "states": [{"charge": 2, "net_spin_μB": 0, "structure_in_HSE06": "One Cu lies between the sites, with 1 N at 1.82 Å, 3 O at 1.83 to 1.88 Å and 2 Hf at 2.56 to 2.57 Å. One N lies on a 3-fold site of O, with 1 Cu at 1.82 Å, 3 Hf at 2.15 to 2.19 Å and 4 O at 2.57 to 2.65 Å. Those two atoms are 1.82 Å apart.", "relaxation_energy_eV": {"HSE06": 0.98, "DD-r²SCAN": 1.01, "HISS": 1.07, "r²SCAN": 0.86}, "phonon_energy_meV": {"HSE06": 40, "DD-r²SCAN": 40, "HISS": 41, "r²SCAN": 38}, "Huang_Rhys_factor": {"HSE06": 21.0, "DD-r²SCAN": 21.0, "HISS": 22.0, "r²SCAN": 19.0}}, {"charge": 1, "net_spin_μB": 1, "structure_in_HSE06": "One Cu lies between the sites, with 1 N at 1.90 Å, 3 O at 1.93 to 1.95 Å and 2 Hf at 2.52 to 2.54 Å. One N lies on a 3-fold site of O, with 1 Cu at 1.90 Å, 3 Hf at 2.09 to 2.14 Å and 2 O at 2.58 to 2.65 Å. Those two atoms are 1.90 Å apart.", "relaxation_energy_eV": {"HSE06": 1.04, "DD-r²SCAN": 1.07, "HISS": 1.14, "r²SCAN": 0.93}, "phonon_energy_meV": {"HSE06": 39, "DD-r²SCAN": 40, "HISS": 41, "r²SCAN": 38}, "Huang_Rhys_factor": {"HSE06": 23.0, "DD-r²SCAN": 23.0, "HISS": 24.0, "r²SCAN": 21.0}}], "electron_capture": {"reaction": "N_O–Cu_i(+2) + e⁻ → N_O–Cu_i(+1)", "centre": "attractive", "energy_released_eV": {"HSE06": 4.12, "DD-r²SCAN": 4.64, "HISS": 4.59, "r²SCAN": 3.41}, "barrier_on_the_curves_eV": {"DD-r²SCAN": "over 2.5", "HISS": "over 2.5"}, "Marcus's_barrier_eV": {"HSE06": 2.39, "DD-r²SCAN": "over 2.5", "HISS": "over 2.5", "r²SCAN": 1.75}, "emitted_light_eV": {"HSE06": 3.08, "DD-r²SCAN": 3.56, "HISS": 3.46, "r²SCAN": 2.47}, "its_width_at_0_K_eV": {"HSE06": 0.55, "DD-r²SCAN": 0.56, "HISS": 0.58, "r²SCAN": 0.53}, "absorbed_light_that_frees_the_carrier_eV": {"HSE06": 5.1, "DD-r²SCAN": 5.65, "HISS": 5.67, "r²SCAN": 4.27}, "doubts_on_the_cross_section": "In HSE06 the capture releases over three times its relaxation energy, where one vibration gives far too little, and other routes usually take over. An attractive centre often captures much faster through its hydrogen-like states.", "direct_multiphonon_cross_section_at_300_K_cm²": {"HSE06": "under 1e-24", "DD-r²SCAN": "under 1e-24", "HISS": "under 1e-24", "r²SCAN": "under 1e-24"}, "in_HSE06": {"coupling_eV_per_u½Å": 0.011, "coupling_taken_at": "N_O–Cu_i(+1)", "Sommerfeld_factor_at_300_K": 21.0}}, "hole_capture": {"reaction": "N_O–Cu_i(+1) + h⁺ → N_O–Cu_i(+2)", "centre": "repulsive", "energy_released_eV": {"HSE06": 1.6, "DD-r²SCAN": 1.94, "HISS": 1.98, "r²SCAN": 1.18}, "barrier_on_the_curves_eV": {"r²SCAN": 0.03}, "Marcus's_barrier_eV": {"HSE06": 0.09, "DD-r²SCAN": 0.2, "HISS": 0.17, "r²SCAN": 0.02}, "emitted_light_eV": {"HSE06": 0.62, "DD-r²SCAN": 0.93, "HISS": 0.91, "r²SCAN": 0.32}, "its_width_at_0_K_eV": {"DD-r²SCAN": 0.52, "HISS": 0.54}, "absorbed_light_that_frees_the_carrier_eV": {"HSE06": 2.64, "DD-r²SCAN": 3.02, "HISS": 3.12, "r²SCAN": 2.11}, "direct_multiphonon_cross_section_at_300_K_cm²": {"HSE06": 1.9e-18, "DD-r²SCAN": 1.1e-19, "HISS": 1.9e-19, "r²SCAN": 1.1e-17}, "its_range_among_the_hybrids_in_decades": 1.2, "in_HSE06": {"coupling_eV_per_u½Å": 0.032, "coupling_taken_at": "N_O–Cu_i(+2)", "Sommerfeld_factor_at_300_K": 0.0014, "coefficient_at_300_K_cm³_per_s": 1.3e-11, "cross_section_cm²": {"150 K": 1.6e-19, "450 K": 7.4e-18}, "its_activation_energy_near_300_K_eV": 0.09}}, "agreement_between_methods": {"the_level_lies": {"in the gap's lower half": "HSE06, DD-r²SCAN, HISS and r²SCAN"}, "the_lower_barrier_on_the_curves_is": {"the hole's": "HSE06, DD-r²SCAN, HISS and r²SCAN"}, "the_electron's_capture_is": {"inverted": "HSE06, DD-r²SCAN, HISS and r²SCAN"}, "the_hole's_capture_is": {"inverted": "HSE06, DD-r²SCAN, HISS and r²SCAN"}, "range_of_λ_among_the_hybrids_as_percent_of_its_mean": 9}, "atoms_in_HSE06": {"orbital_that_takes_the_carrier": "By Löwdin's projections at x = 0.5 and one k-point, which can make like atoms differ, it has 32% on Cu1 (mostly d), 23% on N1 (mostly p), 12% on O1 (mostly p), 12% on O2 (mostly p) and 7% on O3 (mostly p), and 1% on the half of the atoms that is furthest from the defect.", "bonds_and_near_distances_that_change_most_Å_from_+2_to_+1": ["O2–Cu1 1.836 → 1.949", "O1–Cu1 1.827 → 1.937", "Hf6–O2 2.296 → 2.192", "Hf5–O1 2.270 → 2.192", "Cu1–N1 1.824 → 1.902", "Hf2–N1 2.160 → 2.094"], "columns": "atom | place at x = 0, in Å from the defect's middle | move to x = 1, in Å | moments at x = 0 and 1, in μB | Bader charges likewise", "nearest_atoms": ["N1 | 0.25 -0.79 -0.39 | 0.05 -0.07 -0.04 | 0.00 0.11 | -1.41 -1.63", "Cu1 | -0.25 0.79 0.39 | -0.02 -0.02 -0.01 | 0.00 0.59 | 1.10 0.99", "O1 | -0.24 1.59 -1.25 | -0.01 0.07 -0.09 | 0.00 0.09 | -1.24 -1.33", "O2 | -0.24 0.00 2.05 | -0.01 -0.02 0.11 | 0.00 0.09 | -1.25 -1.33", "O3 | -0.73 2.42 1.20 | -0.01 0.03 0.02 | 0.00 0.06 | -1.29 -1.34", "Hf1 | 1.70 0.55 -1.25 | -0.05 -0.02 0.01 | 0.00 0.01 | 2.69 2.67", "Hf2 | -1.50 -2.03 -0.67 | 0.06 0.02 0.00 | 0.00 0.01 | 2.74 2.72", "Hf3 | 1.04 -1.63 1.47 | -0.02 0.03 -0.02 | 0.00 0.00 | 2.75 2.73", "Hf4 | -2.17 1.03 2.08 | 0.04 0.00 0.01 | 0.00 0.00 | 2.73 2.72", "O4 | 2.66 -0.47 0.47 | 0.02 0.00 0.01 | 0.00 0.00 | -1.41 -1.41", "O5 | -2.59 -0.43 0.55 | 0.01 0.01 0.00 | 0.00 0.00 | -1.41 -1.41", "O6 | -0.72 -2.66 1.22 | 0.00 0.00 0.01 | 0.00 0.00 | -1.36 -1.36", "O7 | 2.10 2.03 0.26 | -0.01 0.00 0.00 | 0.00 0.00 | -1.41 -1.41", "Hf5 | -1.03 0.95 -3.29 | 0.01 0.03 0.00 | 0.00 0.01 | 2.79 2.78", "Hf6 | 0.57 0.64 4.10 | -0.01 -0.03 -0.01 | 0.00 0.01 | 2.79 2.78"]}, "curves_in_HSE06": {"columns": "x | Q in u½Å | the cell's energy in eV above its own minimum, of N_O–Cu_i(+2) | of N_O–Cu_i(+1). Brackets mark a point that the curve leaves out, as one charge's electrons are changing their state there or before it, and a dash one that wasn't obtained.", "points": ["-1.73 | -3.47 | 2.619 | 6.174", "-1.30 | -2.60 | 1.416 | 4.281", "-0.87 | -1.74 | 0.614 | 2.775", "-0.44 | -0.88 | 0.149 | 1.601", "0.00 | 0.00 | 0.000 | 0.758", "0.25 | 0.50 | 0.046 | 0.422", "0.50 | 1.00 | 0.180 | 0.185", "0.75 | 1.50 | 0.399 | 0.046", "1.00 | 2.00 | 0.695 | 0.000", "1.44 | 2.87 | 1.383 | 0.136", "1.92 | 3.84 | 2.365 | 0.593", "2.42 | 4.84 | 3.543 | 1.393", "2.96 | 5.91 | (4.859) | 2.591"]}, "host_crystal": {"primitive_cell_Å": ["5.1136 0.0000 -0.0068", "0.0000 5.1816 0.0000", "-0.8647 0.0000 5.2237"], "supercell_matrix": [[-1, 2, -1], [1, 2, 1], [2, -1, -1]], "nearest_image_Å": 12.4, "means_over_directions_in_r²SCAN": {"optical_permittivity": 4.55, "static_permittivity": 17.6, "mean_longitudinal_optical_phonon_meV": 83}, "masses_of_one_band_and_valley_in_HSE06": {"electron": {"density_of_states": 1.6, "harmonic_mean": 1.3}, "hole": {"density_of_states": 3.1, "harmonic_mean": 2.7}}}, "run_times": ["HSE06 relaxation and search for lower electronic states in our DFT code, 3 runs (145 atoms): 32 to 70 s each on one H100.", "HSE06 in our DFT code: both charges' relaxations, the points of both curves, and the searches for lower electronic states (145 atoms): 296 s on one H100.", "HSE06 relaxation of the perfect supercell, and band edges in the primitive cell, in our DFT code (144 atoms): 19 s on one H200.", "HSE06 electron–phonon couplings with the band edges in our DFT code (145 atoms): 170 s on one H100.", "DD-r²SCAN in our DFT code: both charges' relaxations, the points of both curves, and the searches for lower electronic states (145 atoms): 350 s on one H100.", "DD-r²SCAN relaxation of the perfect supercell, and band edges in the primitive cell, in our DFT code (144 atoms): 17 s on one H200.", "HISS in our DFT code: both charges' relaxations, the points of both curves, and the searches for lower electronic states (145 atoms): 406 s on one H100.", "HISS relaxation of the perfect supercell, and band edges in the primitive cell, in our DFT code (144 atoms): 49 s on one H200.", "r²SCAN in our DFT code: both charges' relaxations, the points of both curves, and the searches for lower electronic states (145 atoms): 1,551 s on 32 vCPUs (AMD EPYC 9755).", "r²SCAN relaxation of the perfect supercell, and band edges in the primitive cell, in our DFT code (144 atoms): 20 s on 32 vCPUs (AMD EPYC)."]}